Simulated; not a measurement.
{"formula": "Ce2Pt2In", "space_group": "P4/mbm", "property": "orbital make-up of the electronic states", "method": {"name": "r²SCAN, with Löwdin's projections of the states", "program": "our DFT code", "known_error": "In our tests on 61 crystals, our DFT code and VASP agreed within 0.05 eV on a centre and 1 point on a share nine times in ten, but another choice of orbitals often changes a share by 10 to 60% of itself, and typically moves a centre by 0.1 eV, or by 0.3 for an early metal's d and 0.7 for a metal's p."}, "notes": ["Our DFT code projects the states on free atoms' orbitals, made orthogonal by Löwdin's method, and our own script averages over energy, so counts and shares are approximate.", "A shell's centre is the mean energy of the middle 80% of its filled states, over all its element's atoms, and its marks are the means around their 10% and 90% points. Its count includes its share of the bonds, so a formally empty shell has one too.", "Energies are from the Fermi level, and states are counted down to −12 eV, or −17 for Ce 5d, In 5s and In 5p. A shell may have gaps between its marks, so its centre is a mean and needn't be a level. Weight in a distant band can pull a mark far out, and the centre too.", "Densities of states are of both spins, and are converged to about 5%, except beside narrow peaks and in dips. Those at the Fermi level are averaged over about 0.1 eV, so beside a steep edge they take in its tail.", "The rest of the states lies in shells that aren't named, such as most elements' outer s, or in no orbital, as between the atoms. Most metals' empty p shells aren't projected on, so their neighbours' counts and shares take in part of that weight.", "The d shell of Ce is wide enough to take in part of the neighbours' states, so its weight in the filled states and at the Fermi level can be too high.", "These states are calculated without spin–orbit coupling, which would split Ce 4f, In 5p and Pt 5d.", "The remaining notes are on the crystal's structure and ground state.", "r²SCAN leaves the 4f electron of trivalent Ce at the Fermi level, which can make an insulator a metal. A partly filled 4f shell has several states in r²SCAN, and a calculation can end in one that is up to 0.1 eV per atom above the lowest.", "r²SCAN can give a metal moments that are too large, or that the real one lacks, and can choose the wrong order."], "caution": "The crystal's structure or ground state is in some doubt; see the notes after the results.", "values": {"filled_shells": {"Ce 5d": {"electrons_per_atom": 2.2, "centre_eV": -2.88, "lower_mark_eV": -5.4, "upper_mark_eV": -0.4}, "Ce 4f": {"electrons_per_atom": 1.1, "centre_eV": -0.52, "lower_mark_eV": -3.0, "upper_mark_eV": -0.1}, "Pt 5d": {"electrons_per_atom": 8.9, "centre_eV": -3.49, "lower_mark_eV": -4.5, "upper_mark_eV": -2.4}, "In 5s": {"electrons_per_atom": 1.2, "centre_eV": -5.47, "lower_mark_eV": -6.8, "upper_mark_eV": -1.8}, "In 5p": {"electrons_per_atom": 2.0, "centre_eV": -2.18, "lower_mark_eV": -4.6, "upper_mark_eV": -0.3}}, "states_at_the_fermi_level_per_eV_per_atom": 1.26, "mean_states_per_eV_per_atom_in_ranges_from_the_fermi_level": {"−1.5 to 0 eV": 0.66, "−0.3 to 0 eV": 1.41, "0 to 0.3 eV": 1.05, "0 to 1.5 eV": 2.97}, "shares_at_the_fermi_level_percent": {"Ce 4f": 60, "Ce 5d": 19, "In 5p": 9, "Pt 5d": 5, "In 5s": 1, "the rest": 7}, "states_at_the_fermi_level_per_eV_per_atom_of_its_element": {"Ce 5d": 0.6, "Ce 4f": 1.88, "Pt 5d": 0.16, "In 5s": 0.052, "In 5p": 0.57}}, "structure": {"cell": {"a": 7.853, "c": 3.818}, "sites": [["Ce", "4g", 0.1729, 0.6729, 0], ["Pt", "4h", 0.3689, 0.8689, 0.5], ["In", "2b", 0, 0, 0.5]], "relaxed_in": "r²SCAN", "starting_structure": "a calculated one from the Materials Project"}, "ground_state": {"method": "r²SCAN", "program": "our DFT code", "energy_above_hull_meV_per_atom": 2, "magnetic_order": "antiferromagnetic"}, "notes_on_the_results": {"notes": ["Within 1.5 eV of the Fermi level the density of states, per eV and atom and averaged over about 0.1 eV, is highest (7.44) at +1.40 eV. Within 1.5 eV of the Fermi level it is lowest (0.16) at the lower end of that range.", "The remaining notes are on the crystal's structure and ground state.", "In its magnetic order, a distortion shifts atoms by up to 0.02 Å, which is averaged out in the structure that is given."]}, "run_times": {"this_property": ["Our DFT code, r²SCAN single point with density of states (20 atoms, 6×6×6 k-mesh, 11×11×11 k-mesh for the density of states, spin-polarised): 8.5 min on 16 vCPUs (AMD EPYC)."]}}